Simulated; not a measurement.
{"subject": "ZnSe with As on 6.25% of the Se sites (1.4×10²¹ cm⁻³)", "series": ["Dopants on 6.25% of the Se sites of ZnSe (1.4×10²¹ cm⁻³)", "As on Se in ZnSe"], "host": {"name": "ZnSe", "space_group": "F-43m", "conventional_vectors_ang": {"a": [5.667, 0.0, 0.0], "b": [0.0, 5.667, 0.0], "c": [0.0, 0.0, 5.667]}, "about": "Its lattice was relaxed beforehand in our DFT code, with r²SCAN.", "conduction_edge_at": "Γ", "valence_edge_at": "Γ"}, "cell": {"about": "One neutral dopant in a periodic cell with the undoped lattice, so the dopants form an ordered array, all of them substitutional, with no pairs, clusters or compensating defects. It doesn't show whether so much can be dissolved, or how much of it would be active in a real sample. In particular, one neutral dopant can't form a negative DX centre by taking another's electron.", "formula": "Zn16Se15As", "nearest_dopants_apart_ang": 9.8, "vectors_ang": [[-5.667, 5.667, 5.667], [5.667, -5.667, 5.667], [5.667, 5.667, -5.667]]}, "structure": {"method": "r²SCAN in VASP 6.6.1 (our patched build), on a k-mesh of 3×3×3, through Γ, with our own optimiser. PBEsol first relaxed 6 starts with no symmetry in a cell of 64 atoms: the dopant on its site, with its neighbours moved out or in, with a bond broken in either of two ways, and shaken. r²SCAN then relaxed the lowest few there, each with the symmetry that it nearly had, and the best once more with no symmetry and a bond stretched. The lowest, and up to three others that might be lower at this concentration, were then relaxed in this cell. A form with less symmetry is taken only if it's lower by about 0.03 eV. In r²SCAN, a dopant whose valence differs from the replaced atom's began with a moment, and unless one is given lost it, or was lower without it. A hybrid's own relaxation, which wasn't run, might trap a carrier that this leaves free.", "site": "Se site, beside 4 Zn", "point_group": "-43m", "keeps_the_site's_symmetry": true, "dopant's_move_ang": 0.0, "bonds_ang": ["Zn 2.391", "Zn 2.391", "Zn 2.391", "Zn 2.391"], "the_replaced_atom's_bonds_ang": ["Zn 2.454", "Zn 2.454", "Zn 2.454", "Zn 2.454"], "atoms_near_the_dopant_ang": ["As 0.000 0.000 0.000", "Zn -1.380 -1.380 -1.380", "Zn 1.380 1.380 -1.380", "Zn 1.380 -1.380 1.380", "Zn -1.380 1.380 1.380", "Se 0.007 -2.836 2.836", "Se 0.007 2.836 -2.836", "Se -2.836 0.007 2.836", "Se 2.836 2.836 -0.007", "Se 2.836 -0.007 2.836", "Se -2.836 2.836 0.007", "Se -0.007 2.836 2.836", "Se -0.007 -2.836 -2.836", "Se 2.836 0.007 -2.836", "Se 2.836 -2.836 0.007", "Se -2.836 -0.007 -2.836", "Se -2.836 -2.836 -0.007"]}, "lattice_strain": {"method": "r²SCAN in VASP 6.6.1 (our patched build): the doped cell's stress, less the undoped cell's and corrected for the plane waves' cutoff and the forces left on its atoms, over the host's stiffness. This is the strain that would free the cell, to first order, averaged over the dopant's orientations. It includes the free carriers' own effect. The bands below are at the undoped lattice, and the gap's further change is the undoped host's under this strain, in r²SCAN.", "known_error": "Against measured lattices, for 17 dopants in Si, Ge, diamond, GaAs, GaSb and two oxides, the median error in the strain over the dopants' density was 0.25 Å³, or 9%, with every sign right, which passed our check. In those oxides, Nb's in SrTiO₃ was 1% too large, and Sn's in In₂O₃ 37% too small. It has no layered host.", "mean_linear_strain_percent": -0.045, "linear_strain_over_the_dopants'_density_ang3": -0.32, "gap's_further_change_eV": 0.006}, "bands": {"method": "Each method is a self-consistent run in VASP 6.6.1 (our patched build) on the structure above, with a Gaussian smearing of 0.08 eV and no spin–orbit coupling. Our own script unfolds its orbitals by projecting them on the host's Bloch states. A doped cell's band edge is where most of the weight of the host's edge state has gone, so the dopant's own states may lie in the gap beyond it. Where the dopant splits degenerate states, an edge or valley is the mean of those that fold onto one k-point of the cell. Changes are from the same cell with no dopant, and an edge's own shift is against the mean potential at the cores of the host's atoms beyond the dopant's neighbours. A share on an atom is that of the weight within all the atoms' spheres. Carriers count as free where over half of their orbital (or 35%, if that gives a whole number of them) lies on the host's few states nearest the edge, or nearly all on its nearest dozen, and the edge itself holds some. Two filled orbitals that share one such state evenly count as one. The plane waves reach 430 eV, with the PAW files As_GW, Se_GW and Zn_GW. The undoped host's Fermi surface for that many carriers comes from fine k-meshes of its primitive cell, in the same method, at 0 K, and gives the rigid bands' values. The unfolded band's shift and slope at 4 pairs of k-points then give the values with the dopant, and those with the same carriers in a uniform background in its place. Those points lie away from the array's Bragg planes, on HSE06's surface for the nearest of 0.5, 1, 2 or 3 carriers in the cell. An ordered array also slows an orbital just by mixing in the host's states that it folds nearby, as a random alloy wouldn't. So the slope is divided by that which the same mixture of up to 14 of the nearest would have in the rigid bands. The Fermi level and the edges keep the array's repulsion between those states, except among nearly level ones, whose mean is taken. The optical mass is ne²/ε₀ωp², with ωp unscreened, so a measured plasma edge lies lower by about √ε∞. It has no enhancement by phonons. None of these functionals has the carriers' dynamical screening, which narrows a real doped crystal's gap, and only the hybrid has part of their exchange. The absorption edge is the lowest vertical transition that the carriers don't block, whether or not it's allowed, with no excitons or band tails. The band that holds no carriers is taken to shift as its edge does. The array folds host states near the valence edge onto each other, and the dopant's self-consistent potential mixes them. The scattering potential is the root-mean-square matrix element between those that first become nearly level, about 0.21 eV from the edge and 0.78 Å⁻¹ apart, times the cell's volume. Where a second band is nearly level at the same wavevector, the mean includes the element with it too, which may be zero by symmetry. In the Born approximation the rate of scattering between them goes as its square. It isn't a mobility, and says nothing of scattering between other states. It's left out where the dopant mixes them strongly with further levels. Levels are from the doped cell's valence edge, and their ranges are over the k-points that were run. The dopant's own are the states with over a quarter of their weight on it, within the energies that were looked at.", "known_error": "The masses missed our check against measured plasma energies: for 10 pairs of host and dopant, HSE06's median error was 32%, and the meta-GGAs' 19 to 34%. In HSE06, Mo in In₂O₃ got no mass, and counts as a miss. P in Ge was within 1%, Sn in In₂O₃ about 10% too light, C in GaAs 45% too heavy, and Nb in SrTiO₃ 65% too light. Two labs' masses for Al in ZnO themselves differ by a factor of 1.8. The rise of the absorption edge, or of the Fermi level over the valence edge, missed our check: for 10 donors in oxides and GaN, HSE06's was always above the measured one, by a median of 0.24 eV, or 82%, and the meta-GGAs' by 0.23 to 0.29 eV. It had the right order in 39 of the 41 pairs of one lab's samples that differ by over 0.05 eV. The gap's narrowing by carriers missed our check: for Si in β-Ga₂O₃ and Zn in GaAs, HSE06 gave only about 12% of that inferred from measurements, and the meta-GGAs about 5%. In our tests on F in ZnO and Al in Si, a cutoff of 620 eV with finer grids moved the meta-GGAs' change of gap, Fermi level and mass by at most 1%. For Al in 54 atoms of Si, a finer k-mesh moved HSE06's by 3%, 1% and under 1%. The array's shape matters. For 147 dopants in two shapes of cell, scaled to one concentration, r²SCAN's change of gap differed by a median of 0.012 eV (28% of it), and for one in ten by over 0.04 eV, or more than its own size. Between two shapes of cell, for 120 donors and acceptors in r²SCAN, the dopant's effect on the Fermi level differed by a median of 0.006 eV (2% of its depth), and for one in ten by over 0.04 eV (9%). Its effect on the mass differed by under 4% of the mass for nine in ten. ", "HSE06, a screened hybrid": {"k_mesh": "2×2×2, shifted off Γ", "spin": "It was run without spin.", "outcome": "Each dopant gives 1 free hole to the host's valence band, or 1.4×10²¹ cm⁻³.", "undoped_gap_eV": 2.377, "gap_change_eV": -0.187, "conduction_edge": {"shift_eV": 0.128, "weight_kept_percent": 99, "on_the_dopant_percent": 3.1}, "valence_edge": {"shift_eV": 0.315, "weight_kept_percent": 81, "on_the_dopant_percent": 16.0, "split_between": [{"shift_eV": -0.497, "weight_percent": 17}, {"shift_eV": 0.315, "weight_percent": 81}]}, "free_holes": {"with_the_dopant": {"fermi_level_below_the_valence_edge_eV": 0.167, "fermi_level_below_the_conduction_edge_eV": 2.357, "optical_mass_in_electron_masses": 0.659, "unscreened_plasma_energy_eV": 1.7}, "undoped_in_a_uniform_background": {"gap_change_eV": 0.0, "fermi_level_below_the_valence_edge_eV": 0.238, "absorption_edge's_rise_eV": 0.43, "optical_mass_in_electron_masses": 0.685, "unscreened_plasma_energy_eV": 1.66}, "undoped_with_rigid_bands": {"fermi_level_below_the_valence_edge_eV": 0.231, "absorption_edge's_rise_eV": 0.424, "optical_mass_in_electron_masses": 0.687, "unscreened_plasma_energy_eV": 1.66, "states_at_the_fermi_level_per_eV_cm3": 9.2e+21}}, "band_at_the_fermi_surface": {"slope_over_the_undoped_band's": 1.04, "at_each_pair_of_k_points": [1.03, 1.05, 1.04, 1.04], "with_only_the_seven_nearest_put_down_to_the_array": 1.0, "with_the_array's_own_slowing": 0.84, "weight_kept_percent": 60, "on_the_dopant_percent": 20.0, "mostly_in_its_shell": "p", "on_the_replaced_atom_when_undoped_percent": 5.0}, "scattering_potential_for_holes_eV_ang3": 150.0, "notes": ["The mass with the dopant is rough, and may change much with the cell, since the band keeps only 60% of its weight at the sampled k-points."]}, "r²SCAN, a meta-GGA": {"k_mesh": "6×6×6, shifted off Γ", "spin": "It was started with a moment, and lost it.", "outcome": "Each dopant gives 1 free hole to the host's valence band, or 1.4×10²¹ cm⁻³.", "undoped_gap_eV": 1.85, "gap_change_eV": -0.139, "conduction_edge": {"shift_eV": 0.145, "weight_kept_percent": 99, "on_the_dopant_percent": 2.9}, "valence_edge": {"shift_eV": 0.284, "weight_kept_percent": 81, "on_the_dopant_percent": 15.0, "split_between": [{"shift_eV": -0.475, "weight_percent": 17}, {"shift_eV": 0.284, "weight_percent": 81}]}, "free_holes": {"with_the_dopant": {"fermi_level_below_the_valence_edge_eV": 0.164, "fermi_level_below_the_conduction_edge_eV": 1.874, "optical_mass_in_electron_masses": 0.691, "unscreened_plasma_energy_eV": 1.66}, "undoped_in_a_uniform_background": {"gap_change_eV": 0.037, "fermi_level_below_the_valence_edge_eV": 0.223, "absorption_edge's_rise_eV": 0.451, "optical_mass_in_electron_masses": 0.718, "unscreened_plasma_energy_eV": 1.62}, "undoped_with_rigid_bands": {"fermi_level_below_the_valence_edge_eV": 0.225, "absorption_edge's_rise_eV": 0.415, "optical_mass_in_electron_masses": 0.71, "unscreened_plasma_energy_eV": 1.63, "states_at_the_fermi_level_per_eV_cm3": 9.5e+21}, "rigid_bands'_change_with_spin_orbit_coupling": {"fermi_level's_depth_eV": 0.102, "optical_mass_percent": 27}}, "band_at_the_fermi_surface": {"slope_over_the_undoped_band's": 1.03, "at_each_pair_of_k_points": [1.02, 1.03, 1.03, 1.03], "with_only_the_seven_nearest_put_down_to_the_array": 0.99, "with_the_array's_own_slowing": 0.83, "weight_kept_percent": 60, "on_the_dopant_percent": 19.0, "mostly_in_its_shell": "p", "on_the_replaced_atom_when_undoped_percent": 4.8}, "scattering_potential_for_holes_eV_ang3": 140.0, "dopant's_own_levels": [{"shell": "p", "lies": "in the valence band", "mean_eV": -0.56, "range_eV": [-0.68, -0.46], "filled_percent": 100, "on_the_dopant_percent": 28}], "energies_looked_at_eV": [-1.2, 5.2], "notes": ["The mass with the dopant is rough, and may change much with the cell, since the band keeps only 60% of its weight at the sampled k-points."]}, "TASK, a meta-GGA made for band gaps": {"k_mesh": "6×6×6, shifted off Γ", "spin": "It was started with a moment, and lost it.", "outcome": "Each dopant gives 1 free hole to the host's valence band, or 1.4×10²¹ cm⁻³.", "undoped_gap_eV": 2.808, "conduction_edge": {"shift_eV": 0.141, "weight_kept_percent": 99, "on_the_dopant_percent": 2.8}, "valence_edge": {"shift_eV": 0.313, "weight_kept_percent": 80, "on_the_dopant_percent": 16.0, "split_between": [{"shift_eV": -0.48, "weight_percent": 19}, {"shift_eV": 0.314, "weight_percent": 80}]}, "free_holes": {"with_the_dopant": {"fermi_level_below_the_valence_edge_eV": 0.158, "fermi_level_below_the_conduction_edge_eV": 2.794, "optical_mass_in_electron_masses": 0.698, "unscreened_plasma_energy_eV": 1.65}, "undoped_in_a_uniform_background": {"gap_change_eV": 0.046, "fermi_level_below_the_valence_edge_eV": 0.226, "absorption_edge's_rise_eV": 0.454, "optical_mass_in_electron_masses": 0.717, "unscreened_plasma_energy_eV": 1.63}, "undoped_with_rigid_bands": {"fermi_level_below_the_valence_edge_eV": 0.228, "absorption_edge's_rise_eV": 0.409, "optical_mass_in_electron_masses": 0.71, "unscreened_plasma_energy_eV": 1.63, "states_at_the_fermi_level_per_eV_cm3": 9.3e+21}}, "band_at_the_fermi_surface": {"slope_over_the_undoped_band's": 1.02, "at_each_pair_of_k_points": [1.0, 1.02, 1.02, 1.02], "with_only_the_seven_nearest_put_down_to_the_array": 0.97, "with_the_array's_own_slowing": 0.81, "weight_kept_percent": 58, "on_the_dopant_percent": 20.0, "mostly_in_its_shell": "p", "on_the_replaced_atom_when_undoped_percent": 4.8}, "scattering_potential_for_holes_eV_ang3": 150.0, "dopant's_own_levels": [{"shell": "p", "lies": "in the valence band", "mean_eV": -0.56, "range_eV": [-0.69, -0.46], "filled_percent": 100, "on_the_dopant_percent": 29}], "energies_looked_at_eV": [-1.3, 6.1], "notes": ["The mass with the dopant is rough, and may change much with the cell, since the band keeps only 58% of its weight at the sampled k-points."]}, "LAK, a meta-GGA made for gaps and bonding": {"k_mesh": "6×6×6, shifted off Γ", "spin": "It was started with a moment, and lost it.", "outcome": "Each dopant gives 1 free hole to the host's valence band, or 1.4×10²¹ cm⁻³.", "undoped_gap_eV": 2.324, "gap_change_eV": -0.162, "conduction_edge": {"shift_eV": 0.145, "weight_kept_percent": 99, "on_the_dopant_percent": 2.8}, "valence_edge": {"shift_eV": 0.306, "weight_kept_percent": 79, "on_the_dopant_percent": 16.0, "split_between": [{"shift_eV": -0.454, "weight_percent": 19}, {"shift_eV": 0.307, "weight_percent": 79}]}, "free_holes": {"with_the_dopant": {"fermi_level_below_the_valence_edge_eV": 0.153, "fermi_level_below_the_conduction_edge_eV": 2.315, "optical_mass_in_electron_masses": 0.724, "unscreened_plasma_energy_eV": 1.62}, "undoped_in_a_uniform_background": {"gap_change_eV": 0.025, "fermi_level_below_the_valence_edge_eV": 0.219, "absorption_edge's_rise_eV": 0.427, "optical_mass_in_electron_masses": 0.741, "unscreened_plasma_energy_eV": 1.6}, "undoped_with_rigid_bands": {"fermi_level_below_the_valence_edge_eV": 0.22, "absorption_edge's_rise_eV": 0.403, "optical_mass_in_electron_masses": 0.734, "unscreened_plasma_energy_eV": 1.61, "states_at_the_fermi_level_per_eV_cm3": 9.7e+21}}, "band_at_the_fermi_surface": {"slope_over_the_undoped_band's": 1.01, "at_each_pair_of_k_points": [1.0, 1.02, 1.01, 1.02], "with_only_the_seven_nearest_put_down_to_the_array": 0.97, "with_the_array's_own_slowing": 0.81, "weight_kept_percent": 58, "on_the_dopant_percent": 20.0, "mostly_in_its_shell": "p", "on_the_replaced_atom_when_undoped_percent": 4.8}, "scattering_potential_for_holes_eV_ang3": 150.0, "dopant's_own_levels": [{"shell": "p", "lies": "in the valence band", "mean_eV": -0.52, "range_eV": [-0.6, -0.44], "filled_percent": 100, "on_the_dopant_percent": 29}], "energies_looked_at_eV": [-1.2, 5.7], "notes": ["The mass with the dopant is rough, and may change much with the cell, since the band keeps only 58% of its weight at the sampled k-points."]}}, "run_times": ["PBEsol relaxation of a doped cell in VASP, 6 runs (64 atoms): 471 to 810 s each on 8 vCPUs (AMD EPYC, Intel Xeon).", "r²SCAN relaxation of a doped cell in VASP, 2 runs (64 atoms): 1,782 to 10,060 s each on 32 vCPUs (AMD EPYC).", "r²SCAN relaxation of a doped cell in VASP (32 atoms): 621 s on 8 vCPUs (AMD EPYC).", "r²SCAN bands of the doped cell in VASP (32 atoms): 769 s on 16 vCPUs (AMD EPYC).", "r²SCAN relaxation of a doped cell in VASP (32 atoms): 235 s on 16 vCPUs (AMD EPYC).", "r²SCAN stress of the doped cell in VASP (32 atoms): 1,507 s on 16 vCPUs (Intel Xeon).", "r²SCAN stress of the undoped cell in VASP (32 atoms): 493 s on 16 vCPUs (AMD EPYC).", "r²SCAN bands of the doped cell in VASP (32 atoms): 726 s on 32 vCPUs (Intel Xeon).", "r²SCAN bands of the undoped cell in VASP (32 atoms): 495 s on 32 vCPUs (AMD EPYC).", "r²SCAN bands of the undoped cell with carriers in a uniform background in VASP (32 atoms): 381 s on 32 vCPUs (AMD EPYC).", "TASK bands of the doped cell in VASP (32 atoms): 614 s on 32 vCPUs (Intel Xeon).", "TASK bands of the undoped cell in VASP (32 atoms): 371 s on 32 vCPUs (AMD EPYC).", "TASK bands of the undoped cell with carriers in a uniform background in VASP (32 atoms): 654 s on 32 vCPUs (AMD EPYC).", "LAK bands of the doped cell in VASP (32 atoms): 879 s on 32 vCPUs (AMD EPYC).", "LAK bands of the undoped cell in VASP (32 atoms): 304 s on 32 vCPUs (AMD EPYC).", "LAK bands of the undoped cell with carriers in a uniform background in VASP (32 atoms): 801 s on 32 vCPUs (Intel Xeon).", "HSE06 bands of the doped cell in VASP (32 atoms): 1,459 s on 32 vCPUs (AMD EPYC).", "HSE06 bands of the undoped cell in VASP (32 atoms): 1,383 s on 32 vCPUs (AMD EPYC).", "HSE06 bands of the undoped cell with carriers in a uniform background in VASP (32 atoms): 1,270 s on 32 vCPUs (AMD EPYC)."]}